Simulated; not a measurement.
{"formula": "Mg2Al2Se5", "space_group": "P-3m1", "property": "point defect", "of": {"defect": "Be on Al's site"}, "method": {"name": "r²SCAN+rVV10 supercell at one k-point, searched from several starting structures in PBEsol, corrected for its size, and set against HSE06's band edges", "program": "VASP 6.6.1, with our DFT code for the band edges and the permittivity, and pydefect 0.10.1 for the correction", "known_error": "Twenty-four acceptors' levels were 0.26 eV from measured ones on average, and mostly too deep, and localised holes were up to 0.8 eV too deep; formation energies were 0.5 eV off for Schottky and Frenkel pairs, nearly all in halides, and a like calculation of neutral oxygen vacancies was 0.8 eV off."}, "notes": ["Charges from +1 to −1 were calculated, in a supercell of 63 atoms whose images lie 10.2 Å apart. There, at one mean-value k-point, away from Γ, VASP relaxed ten defect structures with PBEsol, and then, with r²SCAN+rVV10, the best at each charge that the defect held. A relaxation stops, often at its first step in the second functional, once it is predicted to gain under 4 meV more in the first or 8 meV in the second, and that gain is counted. One that runs out of steps may have up to 50 meV left. The size correction (after Kumagai and Oba) uses a static permittivity of 7.3 to 10.5 by axis.", "Only the nearest neighbours are listed, so longer bonds may be left out.", "The remaining notes are on the crystal's structure and ground state.", "The gap in r²SCAN+rVV10 is typically 20 to 30% too narrow, by our tests."], "caution": "Some of these results are doubtful; see the notes after them.", "structure": {"cell": {"a": 3.873, "c": 16.034}, "sites": [["Mg", "2d", "1/3", "2/3", 0.099], ["Al", "2d", "1/3", "2/3", 0.67], ["Se", "1a", 0, 0, 0], ["Se", "2d", "1/3", "2/3", 0.3956], ["Se", "2d", "1/3", "2/3", 0.8126]], "relaxed_in": "r²SCAN+rVV10", "starting_structure": "a calculated one from the Materials Project"}, "values": {"host_band_gap_eV": 2.13, "stable_charges": [0, -1], "further_charges_may_be_stable": true, "transition_levels": [{"charges": "0/-1", "above_valence_band_eV": 0.57, "below_conduction_band_eV": 1.56, "kind": "hole localised at the defect"}], "formation_energy_with_fermi_level_at_valence_band_top_eV": {"+1": 1.28, "0": 0.36, "-1": 0.93}, "formation_energy_with_fermi_level_in_mid_gap_eV": -0.13, "growth_for_these_energies": {"favours_the_defect": "most", "chemical_potentials_from_elements_at_0_K_eV": {"Be": -1.82, "Al": -2.46}, "in_equilibrium_with": ["the phases into which the crystal would decompose, in its place", "solid MgAl₂Se₄ (structure by analogy)", "solid BeSe from the Materials Project", "solid MgSe₂ from the Materials Project"]}, "unpaired_electrons": {"0": 1, "-1": 0}}, "ground_state": {"method": "r²SCAN+rVV10", "program": "our DFT code", "energy_above_hull_meV_per_atom": 17, "magnetic_order": "none"}, "notes_on_the_results": {"notes": ["Aligned by the mean electrostatic potential, HSE06's valence-band top lies 0.30 eV below r²SCAN+rVV10's, and its conduction-band bottom 0.02 eV above r²SCAN+rVV10's, whose gap is 1.81 eV with the supercell's settings. Unless it is said below, a deep level stays put while those edges move, so its depth changes by that edge's shift.", "At the level (0/−1) the hole is localised on a single Se (one with 1 Be and 3 Mg neighbours). Its energy is taken from the orbital that it empties, in the distorted cell with that orbital filled, since r²SCAN would spread it out, and moves with the valence-band top from r²SCAN to HSE06. In our tests holes that spread this far over their neighbours came out 0.2 to 0.3 eV too deep in a cell of the usual size. It isn't known whether the defect can turn positive, since no starting structure put a second hole into the first one's distortion.", "At a charge of −1, it has 4 Se at 2.13 to 2.36 Å, where Al had 4 Se at 2.29 to 2.47 Å. At a charge of 0 the defect has the localised hole. 44% of its orbital is on one Se, with 24% in all on two more Se nearby. The first Se's bond to Be, of 2.13 Å, lengthens by 0.06 Å, and its 3 bonds to Mg, of 2.60 Å, lengthen by between 0.06 and 0.19 Å.", "These energies put the crystal 17 meV per atom above its competing phases of other formulas, which is within the functional's error, so it is taken as level with them, which narrows the chemical potentials' range or fixes them.", "The following capture's numbers are only for information, and aren't settled, since the carrier is loosely trapped, and in GaN such a one's emission came out 0.8 eV too low. At a charge of 0 the defect can capture an electron from the conduction-band bottom, which frees 1.56 eV. The atoms then move, by 2.4 amu^½ Å in mass-weighted distance, and give 0.51 eV to phonons, so the emission peaks at 1.06 eV. Of that relaxation, 0.19 eV is the correction for the cell's size, mostly for the ions' polarisation beyond it. The motion and its forces are only those within the cell. By the forces that set off that motion, the phonons' mean energy is 37 meV, and so the Huang–Rhys factor is 13. That makes the band 0.32 eV wide at half its height in the cold, and 0.41 eV at 300 K. The two states' parabolas cross 0.55 eV up, which is the classical barrier to capture without light. Any error in HSE06's gap passes into these energies.", "With the Fermi level less than 1.20 eV below the conduction-band bottom its energy is below zero, so it would form until it had pushed the Fermi level back."]}, "run_times": {"this_property": ["Our DFT code, r²SCAN single point, 2 runs (9 atoms): 9 s (72 k-points) and 9 s (225 k-points) on 4 vCPUs (AMD EPYC).", "Our DFT code, r²SCAN single point with band energies, 2 runs (9 atoms, 72 k-points): 9 s (bands at 3 k-points) and 12 s (bands at 55 k-points) on 4 vCPUs (AMD EPYC).", "Our DFT code, HSE06 single point with band energies (9 atoms, 72 k-points, bands at 1 k-point): 37 s on 16 vCPUs (AMD EPYC).", "Our DFT code, r²SCAN single point with band energies (9 atoms, 144 k-points, bands at 4 k-points): 7 s on 4 vCPUs (AMD EPYC).", "Our DFT code, r²SCAN DFPT Γ-point phonons, permittivity and Born charges with their ground state (9 atoms, 98 k-points, 300-point k-mesh for the density and further k-points of its own for the field's response): 44 s on 16 vCPUs (AMD EPYC).", "pydefect, finite-size charge corrections, 14 runs: 3 to 6 s each on 4 vCPUs (AMD EPYC), summing to 57 s.", "Its runs, timed or not, include those on the perfect crystal, and any on an element, but not those behind its hull of competing phases."]}}